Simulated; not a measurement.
{"formula": "CoPdAl2", "space_group": "P4/mmm", "property": "magnetic ground state among collinear orders", "method": {"name": "r²SCAN", "program": "dft", "known_error": "On metals of V to Ni other than oxides and halides in our tests, it told rightly whether a magnet has a net moment or is an antiferromagnet in 82 of 96, made strong magnets' net moments 14% too large on average, and gave moments to 13 of 22 that have no magnetic order. Its competing phases and elements may have used any of our builds. Put on one zero, their energies agreed within 0.13 meV per atom in nine of ten, but about one magnetic run in fifty ended in another state."}, "notes": ["The moments are spins alone, and a site's is that within a sphere whose radius is about 0.4 of its atom's shortest bond.", "The polarisation is averaged over about 0.1 eV.", "Moments that are too large can reverse the polarisation's sign, as they do in iron.", "r²SCAN puts the magnetic metals Cr, Fe and Co too low in energy beside many of their compounds, so one that has been made can seem unstable, most of all where that element is among its competing phases.", "In our tests r²SCAN made most magnetic metals' net moments too large, a few by over half. A weak moment can be several times too large, and even a large one may not be real."], "caution": "Some of these results are doubtful; see the notes after them.", "values": {"magnetic_order": "ferromagnetic", "kind_of_order_is_decided_in_this_method": true, "net_moment_μB_per_formula_unit": 1.1, "magnetisation_T": 0.25, "site_moments_μB": {"Co": 1.22, "Pd": 0.07}, "spin_polarisation_at_fermi_level_percent": 22, "list_of_orders": [{"order": "parallel spins", "energy_meV_per_magnetic_atom": 0}, {"order": "spins opposed in none of the Co–Co pairs at 3.02 Å and all at 4.16 Å", "energy_meV_per_magnetic_atom": 22}, {"order": "spins opposed in half of the Co–Co pairs at 3.02 Å and all at 4.16 Å", "energy_meV_per_magnetic_atom": 38}, {"order": "spins opposed in half of the Co–Co pairs at 3.02 Å and none at 4.16 Å", "energy_meV_per_magnetic_atom": 45}, {"order": "spins opposed in all of the Co–Co pairs at 3.02 Å and all at 4.16 Å", "energy_meV_per_magnetic_atom": 51}]}, "structure": {"cell": {"a": 4.151, "c": 3.022}, "sites": [["Co", "1a", 0, 0, 0], ["Pd", "1c", 0.5, 0.5, 0], ["Al", "2e", 0, 0.5, 0.5]], "relaxed_in": "r²SCAN", "starting_structure": "a calculated one from the Alexandria database"}, "ground_state": {"method": "r²SCAN", "program": "dft", "energy_above_hull_meV_per_atom": 54}, "notes_on_the_results": {"notes": ["By their coarse meshes of k-points, the list's energies can be several meV off.", "Another structure of this formula, one built by analogy with a form of CoNiAl₂, in space group P4/mmm too but with its atoms arranged differently, lies 38 meV per atom below the crystal.", "This is the lowest state found from ten collinear starts. The list's distances and energies, per Co, are from rougher runs with fewer k-points, on the structure relaxed from parallel spins. With the two compared states relaxed and with the full k-points, the best other state lies 22 meV per Co higher. The list leaves out further states, from +74 up."]}}